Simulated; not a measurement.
{"property": "capture of carriers at a defect's level", "host": "4H-SiC", "formula": "SiC", "space_group": "P6_3mc", "defect": "As on a site of Si next to S on a site of C", "symbol": "As_Si–S_C", "level": "(+2/+1)", "lies_on": "the hexagonal site of C and the hexagonal site of Si", "series": ["Capture at the levels of As_Si–S_C in 4H-SiC", "Capture at the (+2/+1) level of As_Si in 4H-SiC, alone and with a neighbouring defect", "Capture at the (+2/+1) level of S_C in 4H-SiC, alone and with a neighbouring defect"], "method": "Every value is calculated by DFT, and not measured, in our plane-wave PAW DFT code. Each is under its method's name: the screened hybrid HSE06; DD-r²SCAN, which is r²SCAN with a share of 1/ε∞ = 0.151 of unscreened exact exchange; the middle-range hybrid HISS; or plain r²SCAN, whose gap is too narrow. The cell has 160 sites, on r²SCAN's lattice, with a shifted 2×2×2 k-mesh and smooth cutoffs centred on 390 eV (HSE06, DD-r²SCAN, HISS and r²SCAN). Each charge's start came from a search of many sites, shapes and spins in r²SCAN and HSE06, on an earlier build. HSE06 relaxed those starts. To find two states that a downhill path joins, one charge's structure is then given the other charge and relaxed. Each method relaxed both states at those spins, and followed each along the line through the minima, with closed shells kept unpolarised. Lower electronic states were searched for at both minima's structures, and not at the other points. The points take a looser SCF tolerance than the default, which moved a test's energy by under 0.2 meV. Where the carrier leaves its orbital on the defect, the difference of the two curves is extended as a straight line. Levels have Kumagai and Oba's correction (Phys. Rev. B 89, 195205), and count from that method's own band edges. The ions beyond the cell are added, as a second vibration that a point charge displaces, to the relaxation energies, Huang–Rhys factors, light, barriers and cross-sections. Cross-sections follow Alkauskas, Yan and Van de Walle (Phys. Rev. B 90, 075202), on each method's anharmonic curves. All take HSE06's electron–phonon coupling with the bands within 26 meV of the edge, uncorrected for the cell's charge, and a point charge's Sommerfeld factor at HSE06's harmonic mean mass. That analysis is by our own code. There is no spin–orbit coupling, dispersion term, vibrational entropy or narrowing of the gap by vibrations.", "lab_check": {"result": "This kind missed most of the marks that were set before it was compared with measurements. Only its levels passed. The figures are HSE06's, mostly for Si, Ge and GaN, and no gate oxide or silicon nitride was checked.", "levels": "Passed in HSE06 and DD-r²SCAN, and missed in the other two. 55 of 57 were found, and missed by 0.13 eV on average (10% of the gap), and by up to 0.67. DD-r²SCAN's missed by 0.13, HISS's by 0.18 and r²SCAN's by 0.28. Differences within a host missed by 0.14 eV, which is 90% of their mean size, though those over 0.2 eV had the right sign in 93% of pairs. The only three in oxides (Ga₂O₃ and ZnO) were all about 0.4 eV too shallow (34 to 71% of their depth). HSE06's gaps of GaN and AlN are 8% too narrow, and the other hybrids' 5 to 16% too wide. Oxides' gaps may be further off.", "relaxation_energies": "Missed. 20 were too large by 0.17 eV on average (53% of the measured mean), as an offset and not a factor, and the other hybrids' were larger still. In GaN about 0.07 eV of that comes from how the measured ones are defined. Changes within a host were good to 28%, and those over 0.1 eV had the right sign in 96% of pairs. Ten phonon energies were 37% too low, largely as they leave out the ions beyond the cell.", "light": "Missed. All 16 energies were too low, by 0.45 eV on average (17%; DD-r²SCAN's missed by 12% and HISS's by 11%) and by up to 1.3 in ZnO, though changes over 0.2 eV within a host all had the right sign. Ten widths in GaN were within 11% on average, but their order was unreliable.", "cross_sections": "Missed badly. 30 of 44 got a value. The 16 that release under three times their relaxation energy were off by a median factor of 10, and by up to 10⁵. The other 14 were off by a median factor of about 6,000, and by up to 10¹⁰ or more, nearly all too low, as were all 7 at attractive centres.", "barriers": "Missed. The cross-sections' own had a value for only 11, which missed by 0.02 eV on average, or as much as their size. Of the 16 classical barriers on the curves, 8 were under 0.1 eV, and the rest were 0.12 to 2.3 eV. So a high barrier or a small cross-section here doesn't show that the real capture is slow."}, "known_error": "A random sample, of 69 levels of 25 defects, was repeated in HSE06 in a cell about twice as large, at one k-point. In gaps over 2 eV the levels moved by 0.3% of the gap on average, the relaxation energies by 1.5% of their mean and the barriers by 5% of theirs. In narrower gaps those were 1.3%, 7% and 27%, the last mostly in a few cases. Cross-sections typically moved under twofold, but at worst by over 10⁵ (in Ge). By the later, fuller set of those repeats, about one in nine distances between the minima, and one in seven Huang–Rhys factors, moved by 10% or more. Searching 26 crossings in all coordinates changed their barriers by about 20% of their mean, and lowered 5 by over 0.1 eV. In a small cell, VASP's HSE06 repeated 172 sums of the two relaxation energies to 0.3% of their mean in the wider gaps, and to 0.5% in the narrower. In one more it ended in another electronic state, and was 55% higher. A barrier that rests on an extended curve is rough. Searching 61 defects again, with three times the random moves, found a lower state at 7 of their 183 stable charges (4%).", "definitions": "Q is the mass-weighted distance along the straight line from the higher charge's minimum (x = 0) to the lower's (x = 1). A charge's relaxation energy is its energy at the other's structure above its own minimum. Its phonon energy is from the cell's curvature along Q about that minimum, and its Huang–Rhys factor counts the phonons in its relaxation. A barrier on the curves is the least classical energy at which the two states meet, with the carrier at its band's edge. Tunnelling or a crossing off the line can make a real activation energy far lower, and a repulsive centre's field adds to it. Marcus's is (released − λ)²/4λ, for the mean relaxation energy λ, where the two are within twofold. A capture is inverted if it releases more than the final charge's relaxation energy. Light's energies are vertical ones, between the level and that band's edge. They're given where they lie in the gap and both charges keep the carrier on the defect, and don't show that it glows. A width is at half height, for a Gaussian. It takes one vibration along the line for all those in the cell, and so is narrower than they would give wherever soft and stiff ones both take part. A cross-section is for direct capture by many phonons alone, into one final structure, and is the coefficient over √(3kT/m), with the density-of-states mass. It leaves out capture through excited or hydrogen-like states, other vibrations, Auger capture and light, so a real one can be far larger. The carrier is taken to be in its band, though many oxides trap holes by themselves. A host's atom between the sites, with an empty site beside it, has sometimes just swung aside by about 1 Å, with its bonds whole. A small v is a vacancy.", "notes_with_values_in_HSE06_unless_they_name_another_method": ["Some of these results are doubtful; see the notes after them."], "band_gap_eV": {"HSE06": 3.14, "DD-r²SCAN": 3.5, "HISS": 3.68, "r²SCAN": 2.61}, "level_above_valence_band_eV": {"HSE06": 1.45, "DD-r²SCAN": 1.61, "HISS": 1.77, "r²SCAN": 1.08}, "distance_between_the_minima_u½Å": {"HSE06": 1.99, "DD-r²SCAN": 2.01, "HISS": 2.0, "r²SCAN": 2.01}, "longest_move_of_an_atom_Å": {"HSE06": 0.22, "DD-r²SCAN": 0.22, "HISS": 0.22, "r²SCAN": 0.22}, "part_of_each_relaxation_energy_from_ions_beyond_the_cell_eV": 0.09, "states": [{"charge": 2, "net_spin_μB": 1, "structure_in_HSE06": "One As lies 0.58 Å from a 4-fold site of Si, with 3 C at 1.89 Å and 1 S at 2.48 Å. One S lies on a 4-fold site of C, with 3 Si at 2.16 Å and 1 As at 2.48 Å. Those two atoms are 2.48 Å apart.", "relaxation_energy_eV": {"HSE06": 0.64, "DD-r²SCAN": 0.66, "HISS": 0.7, "r²SCAN": 0.62}, "phonon_energy_meV": {"HSE06": 32, "DD-r²SCAN": 33, "HISS": 34, "r²SCAN": 32}, "Huang_Rhys_factor": {"HSE06": 18.0, "DD-r²SCAN": 18.0, "HISS": 19.0, "r²SCAN": 17.0}}, {"charge": 1, "net_spin_μB": 0, "structure_in_HSE06": "One As lies 0.81 Å from a 4-fold site of Si, with 3 C at 1.91 Å, 3 Si at 2.51 Å and 1 S at 2.67 Å. One S lies on a 4-fold site of C, with 3 Si at 2.14 Å and 1 As at 2.67 Å. Those two atoms are 2.67 Å apart.", "relaxation_energy_eV": {"HSE06": 0.67, "DD-r²SCAN": 0.69, "HISS": 0.73, "r²SCAN": 0.64}, "phonon_energy_meV": {"HSE06": 39, "DD-r²SCAN": 39, "HISS": 41, "r²SCAN": 38}, "Huang_Rhys_factor": {"HSE06": 16.0, "DD-r²SCAN": 16.0, "HISS": 17.0, "r²SCAN": 15.0}}], "electron_capture": {"reaction": "As_Si–S_C(+2) + e⁻ → As_Si–S_C(+1)", "centre": "attractive", "energy_released_eV": {"HSE06": 1.69, "DD-r²SCAN": 1.89, "HISS": 1.91, "r²SCAN": 1.53}, "barrier_rests_on_an_extended_curve_in": "HSE06 and r²SCAN", "barrier_on_the_curves_eV": {"r²SCAN": "0.3 to 0.5, by where the extension begins"}, "Marcus's_barrier_eV": {"HSE06": 0.42, "DD-r²SCAN": 0.54, "HISS": 0.5, "r²SCAN": 0.32}, "emitted_light_eV": {"HSE06": 1.03, "DD-r²SCAN": 1.2, "HISS": 1.18, "r²SCAN": 0.88}, "its_width_at_0_K_eV": {"HSE06": 0.39, "DD-r²SCAN": 0.4, "HISS": 0.41, "r²SCAN": 0.38}, "absorbed_light_that_frees_the_carrier_eV": {"HSE06": 2.33, "DD-r²SCAN": 2.55, "HISS": 2.61, "r²SCAN": 2.15}, "doubts_on_the_cross_section": "An attractive centre often captures much faster through its hydrogen-like states.", "direct_multiphonon_cross_section_at_300_K_cm²": {"HSE06": 7.2e-18, "DD-r²SCAN": 4.6e-19, "HISS": 1.1e-18}, "its_range_among_the_hybrids_in_decades": 1.2, "in_HSE06": {"coupling_eV_per_u½Å": 0.026, "coupling_taken_at": "As_Si–S_C(+1)", "Sommerfeld_factor_at_300_K": 19.0, "coefficient_at_300_K_cm³_per_s": 1.4e-10, "cross_section_cm²": {"150 K": 3.4e-18, "450 K": 2.1e-17}, "its_activation_energy_near_300_K_eV": 0.05}}, "hole_capture": {"reaction": "As_Si–S_C(+1) + h⁺ → As_Si–S_C(+2)", "centre": "repulsive", "energy_released_eV": {"HSE06": 1.45, "DD-r²SCAN": 1.61, "HISS": 1.77, "r²SCAN": 1.08}, "Marcus's_barrier_eV": {"HSE06": 0.24, "DD-r²SCAN": 0.32, "HISS": 0.39, "r²SCAN": 0.08}, "emitted_light_eV": {"HSE06": 0.81, "DD-r²SCAN": 0.95, "HISS": 1.07, "r²SCAN": 0.46}, "its_width_at_0_K_eV": {"HSE06": 0.4, "DD-r²SCAN": 0.4, "HISS": 0.42}, "absorbed_light_that_frees_the_carrier_eV": {"HSE06": 2.11, "DD-r²SCAN": 2.31, "HISS": 2.5, "r²SCAN": 1.72}, "doubts_on_the_cross_section": "The coupling along the line is very weak, as it is where symmetry forbids it, so other vibrations, or a band just past the edge, may carry the capture.", "direct_multiphonon_cross_section_at_300_K_cm²": {"HSE06": 1.3e-23, "DD-r²SCAN": 2e-24, "HISS": "under 1e-24", "r²SCAN": 7.5e-22}, "in_HSE06": {"coupling_eV_per_u½Å": 0.0004, "coupling_taken_at": "As_Si–S_C(+2)", "Sommerfeld_factor_at_300_K": 0.0028, "coefficient_at_300_K_cm³_per_s": 1.2e-16, "cross_section_cm²": {"150 K": "under 1e-24", "450 K": 6.8e-23}, "its_activation_energy_near_300_K_eV": 0.1}}, "agreement_between_methods": {"the_level_lies": {"in the gap's lower half": "HSE06, DD-r²SCAN, HISS and r²SCAN"}, "the_lower_barrier_on_the_curves_is": {"the hole's": "HSE06, DD-r²SCAN and HISS"}, "the_electron's_capture_is": {"inverted": "HSE06, DD-r²SCAN, HISS and r²SCAN"}, "the_hole's_capture_is": {"inverted": "HSE06, DD-r²SCAN, HISS and r²SCAN"}, "range_of_λ_among_the_hybrids_as_percent_of_its_mean": 9}, "atoms_in_HSE06": {"orbital_that_takes_the_carrier": "By Löwdin's projections at x = 0.5 and one k-point, which can make like atoms differ, it has 42% on As1 (mostly p) and 6% on S1 (mostly p), and 5% on the half of the atoms that is furthest from the defect.", "bonds_and_near_distances_that_change_most_Å_from_+2_to_+1": ["Si4–As1 2.704 → 2.514", "As1–S1 2.484 → 2.674", "Si5–As1 2.704 → 2.514", "Si6–As1 2.705 → 2.515", "Si8–C1 1.889 → 1.864", "Si7–C2 1.889 → 1.864"], "columns": "atom | place at x = 0, in Å from the defect's middle | move to x = 1, in Å | moments at x = 0 and 1, in μB | Bader charges likewise", "nearest_atoms": ["As1 | 0.00 0.00 -1.24 | 0.00 0.00 -0.22 | 0.34 0.00 | 1.09 0.75", "S1 | 0.00 0.00 1.24 | 0.00 0.00 -0.03 | 0.07 0.00 | -1.48 -1.54", "C1 | 1.63 -0.94 -1.34 | 0.02 -0.01 0.03 | 0.04 0.00 | -2.32 -2.40", "C2 | 0.00 1.89 -1.34 | 0.00 0.02 0.03 | 0.04 0.00 | -2.32 -2.40", "C3 | -1.63 -0.94 -1.34 | -0.02 -0.01 0.03 | 0.04 0.00 | -2.32 -2.39", "Si1 | 0.00 2.03 1.96 | 0.00 -0.03 0.00 | 0.01 0.00 | 2.86 2.86", "Si2 | 1.76 -1.01 1.97 | -0.02 0.01 0.00 | 0.01 0.00 | 2.86 2.86", "Si3 | -1.76 -1.02 1.96 | 0.02 0.01 0.00 | 0.01 0.00 | 2.86 2.85", "Si4 | -1.56 -0.90 -3.26 | 0.02 0.01 0.02 | 0.04 0.00 | 2.86 2.85", "Si5 | 1.56 -0.90 -3.26 | -0.02 0.01 0.02 | 0.04 0.00 | 2.86 2.85", "Si6 | 0.00 1.80 -3.26 | 0.00 -0.02 0.02 | 0.04 0.00 | 2.86 2.85", "Si7 | 1.56 2.70 -0.66 | -0.01 -0.01 0.01 | 0.01 0.00 | 2.87 2.87", "Si8 | 3.12 0.01 -0.66 | -0.01 -0.01 0.01 | 0.01 0.00 | 2.87 2.87"]}, "curves_in_HSE06": {"columns": "x | Q in u½Å | the cell's energy in eV above its own minimum, of As_Si–S_C(+2) | of As_Si–S_C(+1). Brackets mark a point that the curve leaves out, as one charge's electrons are changing their state there or before it, and a dash one that wasn't obtained.", "points": ["-2.52 | -5.03 | 2.555 | –", "-1.85 | -3.68 | 1.421 | (2.747)", "-1.15 | -2.30 | 0.571 | (1.992)", "-0.52 | -1.04 | 0.126 | 1.184", "0.00 | 0.00 | 0.000 | 0.579", "0.25 | 0.50 | 0.032 | 0.345", "0.50 | 1.00 | 0.131 | 0.162", "0.75 | 1.50 | 0.301 | 0.042", "1.00 | 1.99 | 0.547 | 0.000", "1.46 | 2.91 | 1.210 | 0.161", "1.88 | 3.74 | 2.063 | 0.618", "2.29 | 4.58 | 3.177 | 1.412", "2.73 | 5.44 | 4.614 | 2.607"]}, "host_crystal": {"primitive_cell_Å": ["3.0779 0.0000 0.0000", "-1.5390 2.6655 0.0000", "0.0000 0.0000 10.0772"], "supercell_matrix": [[0, 4, 0], [2, -1, -1], [-5, -2, 0]], "nearest_image_Å": 12.3, "means_over_directions_in_r²SCAN": {"optical_permittivity": 6.64, "static_permittivity": 10.0, "mean_longitudinal_optical_phonon_meV": 121}, "masses_of_one_band_and_valley_in_HSE06": {"electron": {"density_of_states": 0.35, "harmonic_mean": 0.34}, "hole": {"density_of_states": 1.6, "harmonic_mean": 0.68}}}, "notes_on_the_results": {"notes_with_values_in_HSE06_unless_they_name_another_method": ["In the search for starts this pair at +2 lay above its separated parts at every Fermi level, so there it isn't bound, and would last only while they can't move."]}, "run_times": ["HSE06 relaxation and search for lower electronic states in our DFT code, 3 runs (160 atoms): 22 to 26 s each on one H100.", "HSE06 in our DFT code: both charges' relaxations, the points of both curves, and the searches for lower electronic states (160 atoms): 183 s on one H100.", "HSE06 relaxation of the perfect supercell, and band edges in the primitive cell, in our DFT code (160 atoms): 12 s on one H200.", "HSE06 electron–phonon couplings with the band edges in our DFT code (160 atoms): 104 s on one H100.", "DD-r²SCAN in our DFT code: both charges' relaxations, the points of both curves, and the searches for lower electronic states (160 atoms): 261 s on one H100.", "DD-r²SCAN relaxation of the perfect supercell, and band edges in the primitive cell, in our DFT code (160 atoms): 15 s on one H100.", "HISS in our DFT code: both charges' relaxations, the points of both curves, and the searches for lower electronic states (160 atoms): 256 s on one H100.", "HISS relaxation of the perfect supercell, and band edges in the primitive cell, in our DFT code (160 atoms): 33 s on one H200.", "r²SCAN in our DFT code: both charges' relaxations, the points of both curves, and the searches for lower electronic states (160 atoms): 986 s on 32 vCPUs (Intel Xeon 6975P-C).", "r²SCAN relaxation of the perfect supercell, and band edges in the primitive cell, in our DFT code (160 atoms): 17 s on 32 vCPUs (AMD EPYC)."]}